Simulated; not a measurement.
{"formula": "ScAu2Zn2Ga", "space_group": "P-3m1", "property": "Bader charges", "method": {"name": "r²SCAN, with Bader's analysis of the density", "program": "our DFT code", "known_error": "In our tests on over 100 crystals, our DFT code's and VASP's mean charges of an element differed by 0.01 e in the median, and by about 0.3 e at most, in perchlorates, where our DFT code's match a calculation with all the electrons."}, "notes": ["A Bader charge is not an oxidation state: in a salt it's usually smaller, and in an alloy it also counts how the atoms share the space.", "Our own script averages the atoms' charges, and gives any maximum of the density on a bond between two like atoms of a non-metal or metalloid to those atoms.", "Electrons between the atoms, as in an electride, count as an atom's unless the density has a maximum there.", "The values leave out spin–orbit coupling."], "structure": {"cell": {"a": 4.488, "c": 5.816}, "sites": [["Sc", "1a", 0, 0, 0], ["Au", "2d", "1/3", "2/3", 0.2466], ["Zn", "2d", "1/3", "2/3", 0.7423], ["Ga", "1b", 0, 0, 0.5]], "relaxed_in": "r²SCAN", "starting_structure": "a calculated one from the Alexandria database"}, "values": {"mean_charges_e": {"Sc": 1.59, "Au": -1.13, "Zn": 0.3, "Ga": 0.07}, "mean_basin_volumes_Å3": {"Sc": 10.9, "Au": 23.6, "Zn": 13.4, "Ga": 16.6}}, "ground_state": {"method": "r²SCAN", "program": "our DFT code", "energy_above_hull_meV_per_atom": 66, "magnetic_order": "none"}, "run_times": {"this_property": ["Our DFT code, r²SCAN single point with Bader charges (6 atoms, 972 k-points): 20 s on 4 vCPUs (AMD EPYC)."]}}